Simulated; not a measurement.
{"material": "amorphous Ge₅₀Sb₁₉S₃₁", "family": "selector and phase-change alloys", "design": {"base": "Ge", "second": "Sb", "second_percent": 19, "third": "S", "third_percent": 31, "fourth": null, "fourth_percent": 0}, "nominal_atomic_percent": {"Ge": 50.0, "S": 31.0, "Sb": 19.0}, "method": "One cell of this glass, which learned potentials quenched from the melt and DFT then relaxed. One cell's values scatter about the glass's. The melts were cooled under a load, which was chosen to bring six trial glasses near their measured densities. So fast a quench leaves more disorder than a real glass has, and the composition may really crystallise or unmix. VASP then calculated the cells in r²SCAN+rVV10 at one k-point, without spin. A cell counts as relaxed if no force is over 0.15 eV/Å. A learned potential proposes how the ions follow a strain or a field, and directions in which it slides are pinned. That can leave one cell's modulus a fifth too high. The moduli are Voigt's averages, an upper bound. Neighbours are counted within 0.4 Å of the sum of their covalent radii but not across four-membered rings, and their means are over the atoms. The mean bond length averages each kind of bond's median. The formation energy is from the elements' crystals and molecules, whose runs had their own cutoff and k-meshes, with no correction. The electrons' responses are plain r²SCAN's. The spectrum is of independent electrons on a finer mesh, with the empty bands raised by HSE06's shift. Tauc's line is fitted where α is 100,000 to 400,000 per cm. The index is at 1550 nm, from that spectrum alone. The index leaves out the defects' absorption, below the Tauc gap or under 0.25 eV in r²SCAN. A nearly gapless cell's index can be a fifth from the others'.", "check_against_measurements": {"summary": "Against measurements on chalcogenide films and glasses, this method's mean error, and its root-mean-square error in a change, were: density 3% low and 4% (32 cases, and 1 with no value); Young's modulus 14% low and 20% (32 cases); index 7% high and 11% (18 cases); dielectric constant κ 4% high and 24% (8 cases, and 2 with no value); Tauc gap 22% low and 29% (27 cases). Over amorphous materials of all sorts, they were 1% high and 2% for 50 bond lengths, and 1% high and 13% for 53 coordination numbers. Between like materials the Tauc gap did no better than predicting no change. There were too few cases to judge dielectric constant κ. No formation energy or thermal conductivity was compared.", "properties": {"density": {"bar": "met", "least_change_taken_as_resolved": "10%"}, "Young's modulus": {"bar": "missed, with an error in a change of 20%, against a bar of 13% and 44% for predicting no change", "least_change_taken_as_resolved": "22%"}, "refractive index": {"bar": "missed, with an error in a change of 11%, against a bar of 3.5% and 22% for predicting no change", "least_change_taken_as_resolved": "13%"}, "mean bond length": {"bar": "missed, with an error in a change of 2.7% among films, against a bar of 2% and 22% for predicting no change", "least_change_taken_as_resolved": "4%"}, "mean coordination number": {"bar": "missed, with an error in a change of 13% (15% among films), against a bar of 10% and 69% for predicting no change", "least_change_taken_as_resolved": "17%"}}, "failed": {"Tauc gap, between like materials": "an error in a change of 29%, against a bar of 9% and 24% for predicting no change"}}, "atoms_in_the_cell": {"Ge": 48, "S": 30, "Sb": 18}, "density_g_per_cm3": 4.566, "youngs_modulus_gpa": 42.379, "mean_coordination": 3.146, "mean_bond_length_angstrom": 2.485, "formation_energy_ev_per_atom": -0.021, "refractive_index": 4.415, "tauc_gap_ev": 0.427, "bulk_modulus_gpa": 32.401, "shear_modulus_gpa": 16.528, "hse06_gap_between_levels_at_gamma_ev": 0.575, "failures": ["It gave no response to a field. The electrons didn't reach self-consistency."], "structure_from_the_learned_potential": {"cubic_cell_side_angstrom": 13.441, "positions_angstrom": {"Ge": [[4.918, 9.863, 8.289], [9.683, 5.438, 7.025], [7.028, 12.488, 11.628], [2.658, 9.659, 9.226], [11.803, 11.074, 0.71], [8.109, 1.839, 2.234], [2.799, 10.241, 1.78], [11.893, 5.9, 9.519], [8.045, 7.644, 2.608], [6.947, 13.14, 7.281], [3.542, 0.279, 12.534], [3.014, 8.051, 11.04], [5.732, 8.696, 0.624], [0.987, 1.258, 6.571], [1.755, 2.632, 4.646], [7.771, 9.624, 4.128], [7.383, 0.127, 3.869], [2.442, 7.768, 2.12], [12.087, 3.763, 8.257], [13.126, 1.307, 1.742], [6.255, 10.308, 10.32], [1.233, 8.66, 12.595], [0.966, 3.042, 8.352], [1.935, 1.066, 2.699], [4.678, 7.87, 4.997], [1.731, 4.416, 0.679], [3.379, 5.699, 10.201], [12.786, 9.167, 8.894], [0.575, 6.95, 0.753], [4.341, 1.384, 9.362], [3.756, 4.269, 4.433], [13.075, 3.167, 12.21], [5.901, 7.897, 7.153], [2.692, 3.792, 11.704], [5.137, 11.028, 1.844], [6.074, 5.523, 8.055], [9.491, 9.927, 11.043], [9.253, 3.775, 10.16], [0.151, 9.343, 4.098], [12.87, 3.755, 1.875], [11.251, 12.084, 4.492], [4.826, 2.589, 2.827], [9.029, 0.781, 11.633], [9.496, 11.874, 1.119], [12.748, 9.378, 11.336], [5.356, 10.089, 4.202], [8.942, 11.708, 3.561], [12.681, 12.464, 2.519]], "S": [[6.513, 3.116, 1.376], [9.405, 0.7, 0.605], [8.413, 11.436, 7.732], [7.832, 7.854, 0.393], [4.855, 9.25, 11.906], [3.995, 12.646, 10.386], [8.198, 6.176, 5.479], [1.228, 8.714, 7.774], [1.789, 10.743, 13.296], [7.821, 1.184, 5.815], [8.273, 10.881, 12.89], [12.246, 11.532, 11.964], [7.995, 2.843, 11.702], [13.24, 1.013, 12.978], [10.06, 5.675, 10.883], [11.329, 7.661, 8.178], [6.685, 0.911, 9.135], [10.835, 8.414, 11.989], [10.877, 2.349, 9.578], [11.719, 9.98, 5.245], [0.255, 6.309, 10.67], [9.651, 3.224, 3.041], [7.845, 8.686, 10.242], [5.615, 12.871, 13.352], [12.208, 11.27, 8.232], [3.131, 2.428, 1.269], [4.551, 2.341, 11.613], [5.631, 5.472, 10.252], [8.048, 4.138, 8.173], [1.275, 2.349, 10.513]], "Sb": [[1.857, 12.225, 6.911], [1.506, 11.629, 3.624], [4.749, 13.438, 3.53], [8.407, 8.521, 6.482], [4.376, 6.413, 0.991], [4.79, 11.755, 6.373], [4.61, 3.605, 6.907], [1.652, 12.082, 9.806], [2.076, 7.179, 4.656], [12.248, 8.607, 1.857], [11.048, 3.281, 5.822], [2.399, 5.218, 7.736], [5.942, 6.101, 3.387], [10.472, 6.716, 3.164], [10.197, 12.076, 9.42], [11.768, 0.501, 6.542], [13.273, 4.501, 4.426], [10.412, 4.642, 1.139]]}}, "structure_relaxed_by_dft": {"cubic_cell_side_angstrom": 13.416, "positions_angstrom": {"Ge": [[4.923, 9.953, 8.22], [9.61, 5.315, 6.911], [7.152, 12.52, 11.508], [2.691, 9.667, 9.227], [11.892, 11.087, 0.761], [8.17, 1.885, 2.269], [2.795, 10.073, 1.885], [11.882, 5.899, 9.444], [7.922, 7.765, 2.609], [6.946, 13.132, 7.305], [3.651, 0.304, 12.468], [3.006, 8.056, 11.047], [5.658, 8.63, 0.625], [1.021, 1.321, 6.465], [1.696, 2.655, 4.439], [7.622, 9.681, 4.175], [7.428, 0.179, 3.888], [2.377, 7.566, 2.146], [12.142, 3.792, 8.169], [12.989, 1.56, 1.675], [6.212, 10.329, 10.306], [1.175, 8.491, 12.631], [1.05, 3.068, 8.302], [1.871, 1.011, 2.518], [4.627, 7.784, 5.012], [2.229, 4.161, 0.79], [3.465, 5.706, 10.256], [12.764, 9.133, 8.909], [0.378, 6.83, 0.857], [4.27, 1.318, 9.212], [3.625, 4.328, 4.47], [12.658, 3.004, 12.052], [5.849, 7.909, 7.17], [2.714, 3.781, 11.664], [5.16, 10.917, 1.847], [6.133, 5.537, 8.071], [9.432, 9.864, 11.111], [9.288, 3.711, 10.105], [0.12, 9.242, 4.292], [12.854, 4.161, 1.477], [11.264, 12.063, 4.418], [4.903, 2.669, 2.904], [9.246, 0.781, 11.717], [9.54, 11.806, 1.146], [12.697, 9.281, 11.355], [5.19, 10.058, 4.248], [8.911, 11.691, 3.576], [12.755, 12.578, 2.515]], "S": [[6.583, 3.137, 1.375], [9.461, 0.676, 0.683], [8.4, 11.4, 7.646], [7.78, 7.851, 0.369], [4.771, 9.362, 11.943], [4.014, 12.598, 10.329], [7.996, 6.059, 5.469], [1.236, 8.766, 7.755], [1.625, 10.583, 0.012], [7.839, 1.212, 5.872], [8.252, 10.863, 12.915], [12.176, 11.444, 11.925], [8.1, 2.794, 11.718], [13.048, 0.951, 12.889], [10.008, 5.676, 10.755], [11.352, 7.639, 8.082], [6.638, 0.905, 9.163], [10.773, 8.324, 12.019], [11.059, 2.368, 9.648], [11.555, 9.976, 5.266], [0.239, 6.241, 10.644], [9.701, 3.292, 3.06], [7.771, 8.662, 10.275], [5.778, 13.087, 13.203], [12.149, 11.249, 8.309], [3.457, 2.179, 1.184], [4.547, 2.38, 11.413], [5.722, 5.478, 10.294], [8.087, 3.967, 8.14], [1.201, 2.426, 10.518]], "Sb": [[1.798, 12.235, 6.926], [1.491, 11.502, 3.745], [4.809, 13.414, 3.527], [8.357, 8.403, 6.43], [4.346, 6.276, 0.941], [4.717, 11.914, 6.257], [4.615, 3.661, 6.911], [1.646, 12.061, 9.883], [2.063, 6.883, 4.711], [12.232, 8.643, 1.977], [11.112, 3.27, 5.7], [2.429, 5.298, 7.809], [5.937, 6.087, 3.378], [10.349, 6.882, 3.254], [10.099, 11.99, 9.473], [11.75, 0.532, 6.456], [13.227, 4.561, 4.19], [10.201, 4.861, 1.186]]}}, "run_times": ["melt and quench on a learned NEP in LAMMPS, and an anneal on PET-MAD-S 1.6, 6 runs (96 to 104 atoms): 852 to 1,157 s each on 4 vCPUs (AMD EPYC, Intel Xeon).", "r²SCAN+rVV10 relaxation in VASP, 6 runs (96 to 104 atoms): 612 to 1,161 s each on 16 vCPUs (AMD EPYC, Intel Xeon).", "r²SCAN response to a field in VASP, with no result, 2 runs: 115 to 12,141 s each on 16 vCPUs (AMD EPYC).", "r²SCAN+rVV10 elastic constants in VASP, 6 runs (96 to 104 atoms): 781 to 1,265 s each on 16 vCPUs (AMD EPYC, Intel Xeon).", "HSE06 levels in VASP, 4 runs (96 to 104 atoms): 153 to 249 s each on 16 vCPUs (AMD EPYC).", "r²SCAN optical spectrum in VASP, 4 runs (96 to 104 atoms): 418 to 524 s each on 16 vCPUs (AMD EPYC, Intel Xeon).", "r²SCAN response to a field in VASP, 2 runs (96 to 104 atoms): 7,161 to 8,874 s each on 16 vCPUs (AMD EPYC).", "a step, with no result: 975 s on 16 vCPUs (AMD EPYC)."]}